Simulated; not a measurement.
{"formula": "Cu2HgSiSe4", "space_group": "Pmn2_1", "property": "Seebeck coefficient against doping and temperature", "of": {"carriers": "holes"}, "method": {"name": "Boltzmann equation at a constant relaxation time, on HSE06's bands with spin–orbit coupling, as our own script fitted them to its levels and r²SCAN's", "program": "The DFT code and BoltzTraP2 26.3.1", "known_error": "In our tests on 16 doped crystals with gaps under 1 eV in r²SCAN, it missed 66 measured coefficients by 20 μV/K in the median, and nine in ten by under 70. Our checks add no k-points between the lines that a note describes, so a value can occasionally be off by several times what they show, above all where many bands cross near an edge, as in a supercell."}, "notes": ["Each mass is that of one parabolic band with as many holes and the same conductivity or Seebeck coefficient.", "The values without an axis are for grains of all orientations side by side.", "While one sign of carrier conducts, the coefficient depends on how the relaxation time changes with energy, and not on its length. The second set of values has scattering in proportion to the density of states, which in doped crystals missed measurements by more, nearly always falling short, and sometimes had the wrong sign.", "Doping only moves the Fermi level in the static crystal's bands, which is crude at 10²¹ per cm³. Phonon drag and polarons are left out, and whether the crystal can be so doped or so heated isn't calculated.", "The remaining notes are on the crystal's structure and ground state.", "The ground state's two gaps alone don't show whether spin–orbit coupling has inverted the bands.", "r²SCAN puts Cu's and Ag's filled d levels too high, so such a compound's gap is typically 0.6 to 1.1 eV too narrow, and can close."], "caution": "Some of these results are doubtful; see the notes after them.", "values": {"net_doping_per_cm3": [1e+18, 1e+19, 1e+20, 1e+21], "seebeck_coefficient_microvolt_per_K": {"300 K": [465, 278, 140, 51], "600 K": [612, 416, 236, 99], "900 K": [661, 491, 300, 138]}, "seebeck_coefficient_with_scattering_by_density_of_states_microvolt_per_K": {"300 K": [357, null, 62, 21], "600 K": [495, 301, 136, 40], "900 K": [122, 374, 196, 62]}, "seebeck_coefficient_by_axis_microvolt_per_K": {"a": {"300 K": [null, null, 134, 51], "600 K": [605, 410, 236, 102], "900 K": [665, 491, 302, 140]}, "b": {"300 K": [null, 291, 140, 40], "600 K": [604, 408, 223, 84], "900 K": [644, 475, 283, 126]}, "c": {"300 K": [null, 318, 151, 59], "600 K": [635, 438, 251, 107], "900 K": [670, 507, 314, 146]}}, "conductivity_over_relaxation_time_1e18_per_ohm_m_s": {"300 K": [0.037, 0.35, 2.9, 24], "600 K": [0.029, 0.29, 2.7, 23], "900 K": [0.026, 0.25, 2.5, 21]}, "conductivity_over_relaxation_time_by_axis_1e18_per_ohm_m_s": {"a": {"300 K": [null, null, 3.8, 33], "600 K": [0.04, 0.39, 3.6, 32], "900 K": [0.035, 0.34, 3.3, 29]}, "b": {"300 K": [null, 0.29, 2.6, 17], "600 K": [0.024, 0.24, 2.3, 16], "900 K": [0.021, 0.2, 1.9, 15]}, "c": {"300 K": [null, 0.22, 2.3, 22], "600 K": [0.022, 0.22, 2.2, 21], "900 K": [0.022, 0.21, 2.1, 20]}}, "undoped_seebeck_coefficient_microvolt_per_K": {"600 K": -642, "900 K": -431}, "undoped_seebeck_coefficient_with_scattering_by_density_of_states_microvolt_per_K": {"600 K": -848, "900 K": -560}, "undoped_seebeck_coefficient_by_axis_microvolt_per_K": {"a": {"600 K": -592, "900 K": -406}, "b": {"600 K": -639, "900 K": -433}, "c": {"600 K": -703, "900 K": -460}}, "undoped_conductivity_over_relaxation_time_1e18_per_ohm_m_s": {"600 K": 0.0002, "900 K": 0.01}, "undoped_conductivity_over_relaxation_time_by_axis_1e18_per_ohm_m_s": {"a": {"600 K": 0.00023, "900 K": 0.012}, "b": {"600 K": 0.00017, "900 K": 0.0083}, "c": {"600 K": 0.0002, "900 K": 0.01}}, "undoped_carriers_of_each_sign_per_cm3": {"600 K": 910000000000000.0, "900 K": 5.2e+16}, "fermi_level_below_the_valence_band_top_eV": {"300 K": [-0.07, -0.01, 0.08, 0.26], "600 K": [-0.22, -0.1, 0.04, 0.24], "900 K": [-0.39, -0.22, -0.03, 0.21]}, "conductivity_mass_in_electron_masses": {"300 K": [0.77, 0.81, 0.97, 1.2], "600 K": [0.98, 0.99, 1.0, 1.2], "900 K": [1.1, 1.1, 1.1, 1.3]}, "seebeck_mass_in_electron_masses": {"300 K": [0.8, 0.86, 1.2, 1.7], "600 K": [1.3, 1.3, 1.4, 1.8], "900 K": [1.5, 1.5, 1.6, 1.8]}, "highest_power_factor_over_relaxation_time_1e10_W_per_m_K2_s": {"300 K": 7.3, "600 K": 23, "900 K": 41}, "doping_at_that_power_factor_per_cm3": {"300 K": 4e+20, "600 K": 7e+20, "900 K": 1e+21}, "seebeck_coefficient_at_that_power_factor_microvolt_per_K": {"300 K": 86, "600 K": 114, "900 K": 138}, "with_a_coefficient_of_at_least_100_microvolt_per_K": {"highest_power_factor_over_relaxation_time_1e10_W_per_m_K2_s": {"300 K": 7.1}, "doping_at_that_power_factor_per_cm3": {"300 K": 3e+20}, "seebeck_coefficient_at_that_power_factor_microvolt_per_K": {"300 K": 101}}, "gap_of_these_bands_eV": 1.0}, "structure": {"cell": {"a": 8.035, "b": 6.81, "c": 6.589}, "sites": [["Cu", "4b", 0.2517, 0.1738, 0], ["Hg", "2a", 0, 0.6493, 0.002], ["Si", "2a", 0, 0.3214, 0.4939], ["Se", "2a", 0, 0.2886, 0.8426], ["Se", "2a", 0, 0.6492, 0.4066], ["Se", "4b", 0.2268, 0.1574, 0.3642]], "relaxed_in": "r²SCAN", "starting_structure": "a calculated one from the Materials Project"}, "ground_state": {"method": "r²SCAN", "program": "dft", "energy_above_hull_meV_per_atom": 0, "magnetic_order": "none"}, "notes_on_the_results": {"notes": ["The bands are r²SCAN's, corrected by a fit to HSE06's own levels at 50 k-points. Near the edges the fit misses a point that is left out of it by about 9 meV, on average.", "The bands have a gap of 1.00 eV, against a gap of 0.28 eV in r²SCAN with spin–orbit coupling.", "Within 0.3 eV of their top, the valence bands have maxima at Γ (one valley), at Γ (one valley, 0.06 eV lower), at the zone-boundary point k = (0, 0.5, 0) (one valley, 0.13 eV lower) and at Γ (one valley, 0.26 eV lower). Here k is in the reciprocal axes of the conventional cell. Valleys with a barrier of under 15 meV between them count as one. Where two bands cross, the interpolation can make the crossing look like a valley.", "The sums count the calculated bands' states within 1.2 eV of the band edges, with BoltzTraP2's limit on the Fermi function's argument (fd._FD_XMAX) set to 60. For the second set, our script finds the mean squared velocity at each energy in bins of 0.005 meV, on up to eight randomly shifted k-meshes.", "BoltzTraP2 interpolated the bands from 405 k-points that symmetry leaves distinct, and misses further points near the edges by about 2 meV. The crystal's lattice planes lie up to 8.0 Å apart, so each k-point near a band edge was put on a line of 12 across the zone, at right angles to those planes. As a check, the sums were repeated with lines of half as many, and with a Fourier series that is smoother from one line to the next, each time with other random shifts. That changes the given tables of Seebeck coefficients and conductivities by 5% or less, with a coefficient's size taken as at least 86 μV/K and at most 500. Any that it changes by over 5%, or doesn't give, is null, as is an axis's coefficient wherever its conductivity is. So is any mass or power factor that rests on one, or itself changes by over 10%, or whose best doping isn't settled.", "The undoped crystal's own electrons and holes change the coefficient by 10 μV/K or more up to 10¹⁸ per cm³ at 900 K, and the second set's often at heavier doping and lower temperature too. Those values hang on the gap, and on giving electrons and holes the same relaxation time.", "The undoped values hang on the gap, and the coefficient above all on the assumption that electrons and holes have the same relaxation time. At 600 and 900 K they hold only for a perfect crystal, since a real one's defects can outnumber so few carriers. At 300 K so few carriers cross the gap that they aren't given.", "The highest power factor is sought among the dopings of 10¹⁷ to 10²¹ per cm³ that give the coefficient the carriers' own sign, and leave the Fermi level within 0.5 eV of the gap. At 900 K it is still rising at one of those limits. At 300 K its coefficient is under 100 μV/K in size, so the carriers' own conduction of heat would leave a poor thermoelectric."]}, "run_times": {"this_property": ["r²SCAN+SOC single point with band energies, 11 runs (16 atoms, 54 k-points): from 44 s (bands at 30 k-points) to 4.9 min (bands at 62 k-points) on 16 vCPUs, summing to 21 min.", "Gaussian-process model of a hybrid's correction to the bands, 4 runs: 1 to 2 s each on 4 vCPUs (AMD EPYC), summing to 7 s.", "HSE06+SOC single point with band energies, 7 runs (16 atoms, 18 k-points, bands at 6 k-points, light settings): 3.6 to 4.2 min each on 32 vCPUs (AMD EPYC), summing to 27 min.", "BoltzTraP2, band interpolation and Boltzmann transport, 3 runs (16 atoms, 18 bands): from 36 s to 61 s (both of those: 405 irreducible k-points) on 4 vCPUs (Intel Xeon), summing to 2.5 min.", "BoltzTraP2, band interpolation and search for valleys (16 atoms, 18 bands, 101 irreducible k-points): 15 s on 4 vCPUs (Intel Xeon).", "Together these used 20 vCPU-hours."]}}